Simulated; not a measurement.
{"series": "on hydroxylated α-Al₂O₃(0001), with 15.3 bridging OH per nm²: first MMe₃ binds at O–H and loses Me as CH₄; and in this step H₂O replaces the grafted group's Me with OH, releasing CH₄", "what_changes": "the central atom M", "about": "These values are gathered from the members' own records, and the series may have further members that aren't given here. A pair of members is compared in the methods that have both. The methods disagree on it if two put it in opposite orders, each by more than any stated margin, and it's otherwise too close to tell if one is within that margin. Signs are counted likewise. A percentage is null where the mean size is within the margin. Agreement between methods doesn't show that they're right.", "quantities": [{"quantity": "the barrier from the lowest earlier minimum on the surface to the saddle, in eV", "methods_and_checks": ["Plane-wave PAW DFT on slabs in VASP 6.6.1, with no zero-point terms. A learned potential proposed the structures, r²SCAN+rVV10 converged them, and any other method is a single point on those. This sort of step missed our check against measurements. Against 4 measured apparent activation energies, of silanes with silica's OH and of water with Al–CH₃, with zero-point terms added, r²SCAN+rVV10 was off by 0.27 eV on average (31% of their mean size), and too low in 2. On the same structures the error was 0.26 eV (30%) in HSE06-D3(BJ), 0.28 eV (33%) in rev-vdW-DF2, 0.48 eV (56%) in RPBE. Of 5 differences over 0.3 eV between those cases, r²SCAN+rVV10 had the right sign in 3, and was off by 0.45 eV (55%) on average. One reference was measured in supercritical CO₂, and one is our slope through two measured rates. No barrier of a metal precursor, or on a nitride, was checked. As a rough test of energies, one molecule's ligand exchanges in r²SCAN+rVV10 released this share of a whole cycle's measured heat, which includes the film's condensation: 72% for Al₂O₃. These checks, and any counts of repeated searches, are from calculations in our DFT code, another code. On our DFT code's structures for 81 cases, VASP's barriers and energies differed from that code's by a mean 0.016 eV in r²SCAN+rVV10 (1.4% of their mean size), by 0.009 eV or less in HSE06-D3(BJ) and RPBE (under 1%), and by 0.031 eV in rev-vdW-DF2 (3%). In the 38 quickest of 64 cases that were repeated whole, r²SCAN+rVV10's values differed by a median 0.013 eV (1%). But three of those searches ended with another path or site, and had values up to fourfold, or 1.5 eV, apart. RPBE has no dispersion term, so can put a state that dispersion binds, as it does a large adsorbed molecule, far too high. The methods' agreement is therefore also counted without it."], "members": [{"member": "Ga", "r²SCAN+rVV10": 1.14, "HSE06-D3(BJ)": 1.18, "rev-vdW-DF2": 1.1, "RPBE": 1.09}, {"member": "In", "r²SCAN+rVV10": 1.0, "HSE06-D3(BJ)": 1.08, "rev-vdW-DF2": 0.99, "RPBE": 0.99}], "agreement": {"margin": 0.03, "all methods but RPBE": {"on_each_member's_sign": {"agree": 2, "disagree": 0}, "on_each_pair's_order": {"agree": 1, "disagree": 0}}, "all methods": {"on_each_member's_sign": {"agree": 2, "disagree": 0}, "on_each_pair's_order": {"agree": 1, "disagree": 0}}, "HSE06-D3(BJ) against r²SCAN+rVV10": {"on_each_member's_sign": {"agree": 2, "disagree": 0}, "on_each_pair's_order": {"agree": 1, "disagree": 0}, "mean_difference": 0.06, "mean_absolute_difference_as_percent_of_the_mean_size": 5.6, "mean_absolute_difference_in_changes_between_members_as_percent_of_their_mean_size": 28.6}, "rev-vdW-DF2 against r²SCAN+rVV10": {"on_each_member's_sign": {"agree": 2, "disagree": 0}, "on_each_pair's_order": {"agree": 1, "disagree": 0}, "mean_difference": -0.025, "mean_absolute_difference_as_percent_of_the_mean_size": 2.3, "mean_absolute_difference_in_changes_between_members_as_percent_of_their_mean_size": 21.4}, "RPBE against r²SCAN+rVV10": {"on_each_member's_sign": {"agree": 2, "disagree": 0}, "on_each_pair's_order": {"agree": 1, "disagree": 0}, "mean_difference": -0.03, "mean_absolute_difference_as_percent_of_the_mean_size": 2.8, "mean_absolute_difference_in_changes_between_members_as_percent_of_their_mean_size": 28.6}}}, {"quantity": "the largest rise on the whole way from the reactants to the products, any desorption included, in eV", "methods_and_checks": ["Plane-wave PAW DFT on slabs in VASP 6.6.1, with no zero-point terms. A learned potential proposed the structures, r²SCAN+rVV10 converged them, and any other method is a single point on those. This sort of step missed our check against measurements. Against 4 measured apparent activation energies, of silanes with silica's OH and of water with Al–CH₃, with zero-point terms added, r²SCAN+rVV10 was off by 0.27 eV on average (31% of their mean size), and too low in 2. On the same structures the error was 0.26 eV (30%) in HSE06-D3(BJ), 0.28 eV (33%) in rev-vdW-DF2, 0.48 eV (56%) in RPBE. Of 5 differences over 0.3 eV between those cases, r²SCAN+rVV10 had the right sign in 3, and was off by 0.45 eV (55%) on average. One reference was measured in supercritical CO₂, and one is our slope through two measured rates. No barrier of a metal precursor, or on a nitride, was checked. As a rough test of energies, one molecule's ligand exchanges in r²SCAN+rVV10 released this share of a whole cycle's measured heat, which includes the film's condensation: 72% for Al₂O₃. These checks, and any counts of repeated searches, are from calculations in our DFT code, another code. On our DFT code's structures for 81 cases, VASP's barriers and energies differed from that code's by a mean 0.016 eV in r²SCAN+rVV10 (1.4% of their mean size), by 0.009 eV or less in HSE06-D3(BJ) and RPBE (under 1%), and by 0.031 eV in rev-vdW-DF2 (3%). In the 38 quickest of 64 cases that were repeated whole, r²SCAN+rVV10's values differed by a median 0.013 eV (1%). But three of those searches ended with another path or site, and had values up to fourfold, or 1.5 eV, apart. RPBE has no dispersion term, so can put a state that dispersion binds, as it does a large adsorbed molecule, far too high. The methods' agreement is therefore also counted without it."], "members": [{"member": "Ga", "r²SCAN+rVV10": 1.14, "HSE06-D3(BJ)": 1.18, "rev-vdW-DF2": 1.1, "RPBE": 1.09}, {"member": "In", "r²SCAN+rVV10": 1.0, "HSE06-D3(BJ)": 1.08, "rev-vdW-DF2": 0.99, "RPBE": 0.99}], "agreement": {"margin": 0.03, "all methods but RPBE": {"on_each_member's_sign": {"agree": 2, "disagree": 0}, "on_each_pair's_order": {"agree": 1, "disagree": 0}}, "all methods": {"on_each_member's_sign": {"agree": 2, "disagree": 0}, "on_each_pair's_order": {"agree": 1, "disagree": 0}}, "HSE06-D3(BJ) against r²SCAN+rVV10": {"on_each_member's_sign": {"agree": 2, "disagree": 0}, "on_each_pair's_order": {"agree": 1, "disagree": 0}, "mean_difference": 0.06, "mean_absolute_difference_as_percent_of_the_mean_size": 5.6, "mean_absolute_difference_in_changes_between_members_as_percent_of_their_mean_size": 28.6}, "rev-vdW-DF2 against r²SCAN+rVV10": {"on_each_member's_sign": {"agree": 2, "disagree": 0}, "on_each_pair's_order": {"agree": 1, "disagree": 0}, "mean_difference": -0.025, "mean_absolute_difference_as_percent_of_the_mean_size": 2.3, "mean_absolute_difference_in_changes_between_members_as_percent_of_their_mean_size": 21.4}, "RPBE against r²SCAN+rVV10": {"on_each_member's_sign": {"agree": 2, "disagree": 0}, "on_each_pair's_order": {"agree": 1, "disagree": 0}, "mean_difference": -0.03, "mean_absolute_difference_as_percent_of_the_mean_size": 2.8, "mean_absolute_difference_in_changes_between_members_as_percent_of_their_mean_size": 28.6}}}, {"quantity": "the saddle's energy from the gas, in eV", "methods_and_checks": ["Plane-wave PAW DFT on slabs in VASP 6.6.1, with no zero-point terms. A learned potential proposed the structures, r²SCAN+rVV10 converged them, and any other method is a single point on those. This sort of step missed our check against measurements. Against 4 measured apparent activation energies, of silanes with silica's OH and of water with Al–CH₃, with zero-point terms added, r²SCAN+rVV10 was off by 0.27 eV on average (31% of their mean size), and too low in 2. On the same structures the error was 0.26 eV (30%) in HSE06-D3(BJ), 0.28 eV (33%) in rev-vdW-DF2, 0.48 eV (56%) in RPBE. Of 5 differences over 0.3 eV between those cases, r²SCAN+rVV10 had the right sign in 3, and was off by 0.45 eV (55%) on average. One reference was measured in supercritical CO₂, and one is our slope through two measured rates. No barrier of a metal precursor, or on a nitride, was checked. As a rough test of energies, one molecule's ligand exchanges in r²SCAN+rVV10 released this share of a whole cycle's measured heat, which includes the film's condensation: 72% for Al₂O₃. These checks, and any counts of repeated searches, are from calculations in our DFT code, another code. On our DFT code's structures for 81 cases, VASP's barriers and energies differed from that code's by a mean 0.016 eV in r²SCAN+rVV10 (1.4% of their mean size), by 0.009 eV or less in HSE06-D3(BJ) and RPBE (under 1%), and by 0.031 eV in rev-vdW-DF2 (3%). In the 38 quickest of 64 cases that were repeated whole, r²SCAN+rVV10's values differed by a median 0.013 eV (1%). But three of those searches ended with another path or site, and had values up to fourfold, or 1.5 eV, apart. RPBE has no dispersion term, so can put a state that dispersion binds, as it does a large adsorbed molecule, far too high. The methods' agreement is therefore also counted without it."], "members": [{"member": "Ga", "r²SCAN+rVV10": 0.36, "HSE06-D3(BJ)": 0.52, "rev-vdW-DF2": 0.42, "RPBE": 0.85}, {"member": "In", "r²SCAN+rVV10": 0.21, "HSE06-D3(BJ)": 0.4, "rev-vdW-DF2": 0.3, "RPBE": 0.71}], "agreement": {"margin": 0.03, "all methods but RPBE": {"on_each_member's_sign": {"agree": 2, "disagree": 0}, "on_each_pair's_order": {"agree": 1, "disagree": 0}}, "all methods": {"on_each_member's_sign": {"agree": 2, "disagree": 0}, "on_each_pair's_order": {"agree": 1, "disagree": 0}}, "HSE06-D3(BJ) against r²SCAN+rVV10": {"on_each_member's_sign": {"agree": 2, "disagree": 0}, "on_each_pair's_order": {"agree": 1, "disagree": 0}, "mean_difference": 0.175, "mean_absolute_difference_as_percent_of_the_mean_size": 61.4, "mean_absolute_difference_in_changes_between_members_as_percent_of_their_mean_size": 20.0}, "rev-vdW-DF2 against r²SCAN+rVV10": {"on_each_member's_sign": {"agree": 2, "disagree": 0}, "on_each_pair's_order": {"agree": 1, "disagree": 0}, "mean_difference": 0.075, "mean_absolute_difference_as_percent_of_the_mean_size": 26.3, "mean_absolute_difference_in_changes_between_members_as_percent_of_their_mean_size": 20.0}, "RPBE against r²SCAN+rVV10": {"on_each_member's_sign": {"agree": 2, "disagree": 0}, "on_each_pair's_order": {"agree": 1, "disagree": 0}, "mean_difference": 0.495, "mean_absolute_difference_as_percent_of_the_mean_size": 173.7, "mean_absolute_difference_in_changes_between_members_as_percent_of_their_mean_size": 6.7}}}, {"quantity": "the adsorption energy, in eV", "methods_and_checks": ["Plane-wave PAW DFT on slabs in VASP 6.6.1, with no zero-point terms. A learned potential proposed the structures, r²SCAN+rVV10 converged them, and any other method is a single point on those. This sort of step missed our check against measurements. Against 4 measured apparent activation energies, of silanes with silica's OH and of water with Al–CH₃, with zero-point terms added, r²SCAN+rVV10 was off by 0.27 eV on average (31% of their mean size), and too low in 2. On the same structures the error was 0.26 eV (30%) in HSE06-D3(BJ), 0.28 eV (33%) in rev-vdW-DF2, 0.48 eV (56%) in RPBE. Of 5 differences over 0.3 eV between those cases, r²SCAN+rVV10 had the right sign in 3, and was off by 0.45 eV (55%) on average. One reference was measured in supercritical CO₂, and one is our slope through two measured rates. No barrier of a metal precursor, or on a nitride, was checked. As a rough test of energies, one molecule's ligand exchanges in r²SCAN+rVV10 released this share of a whole cycle's measured heat, which includes the film's condensation: 72% for Al₂O₃. These checks, and any counts of repeated searches, are from calculations in our DFT code, another code. On our DFT code's structures for 81 cases, VASP's barriers and energies differed from that code's by a mean 0.016 eV in r²SCAN+rVV10 (1.4% of their mean size), by 0.009 eV or less in HSE06-D3(BJ) and RPBE (under 1%), and by 0.031 eV in rev-vdW-DF2 (3%). In the 38 quickest of 64 cases that were repeated whole, r²SCAN+rVV10's values differed by a median 0.013 eV (1%). But three of those searches ended with another path or site, and had values up to fourfold, or 1.5 eV, apart. RPBE has no dispersion term, so can put a state that dispersion binds, as it does a large adsorbed molecule, far too high. The methods' agreement is therefore also counted without it."], "members": [{"member": "Ga", "note": "In its adsorbed state a bond of the surface's own has already changed.", "r²SCAN+rVV10": -0.78, "HSE06-D3(BJ)": -0.66, "rev-vdW-DF2": -0.68, "RPBE": -0.24}, {"member": "In", "r²SCAN+rVV10": -0.79, "HSE06-D3(BJ)": -0.68, "rev-vdW-DF2": -0.69, "RPBE": -0.28}], "agreement": {"margin": 0.03, "all methods but RPBE": {"on_each_member's_sign": {"agree": 2, "disagree": 0}, "on_each_pair's_order": {"agree": 0, "disagree": 0, "too_close_to_tell": 1}}, "all methods": {"on_each_member's_sign": {"agree": 2, "disagree": 0}, "on_each_pair's_order": {"agree": 0, "disagree": 0, "too_close_to_tell": 1}}, "HSE06-D3(BJ) against r²SCAN+rVV10": {"on_each_member's_sign": {"agree": 2, "disagree": 0}, "on_each_pair's_order": {"agree": 0, "disagree": 0, "too_close_to_tell": 1}, "mean_difference": 0.115, "mean_absolute_difference_as_percent_of_the_mean_size": 14.6, "mean_absolute_difference_in_changes_between_members_as_percent_of_their_mean_size": null}, "rev-vdW-DF2 against r²SCAN+rVV10": {"on_each_member's_sign": {"agree": 2, "disagree": 0}, "on_each_pair's_order": {"agree": 0, "disagree": 0, "too_close_to_tell": 1}, "mean_difference": 0.1, "mean_absolute_difference_as_percent_of_the_mean_size": 12.7, "mean_absolute_difference_in_changes_between_members_as_percent_of_their_mean_size": null}, "RPBE against r²SCAN+rVV10": {"on_each_member's_sign": {"agree": 2, "disagree": 0}, "on_each_pair's_order": {"agree": 0, "disagree": 0, "too_close_to_tell": 1}, "mean_difference": 0.525, "mean_absolute_difference_as_percent_of_the_mean_size": 66.9, "mean_absolute_difference_in_changes_between_members_as_percent_of_their_mean_size": null}}}, {"quantity": "the reaction energy, in eV", "methods_and_checks": ["Plane-wave PAW DFT on slabs in VASP 6.6.1, with no zero-point terms. A learned potential proposed the structures, r²SCAN+rVV10 converged them, and any other method is a single point on those. This sort of step missed our check against measurements. Against 4 measured apparent activation energies, of silanes with silica's OH and of water with Al–CH₃, with zero-point terms added, r²SCAN+rVV10 was off by 0.27 eV on average (31% of their mean size), and too low in 2. On the same structures the error was 0.26 eV (30%) in HSE06-D3(BJ), 0.28 eV (33%) in rev-vdW-DF2, 0.48 eV (56%) in RPBE. Of 5 differences over 0.3 eV between those cases, r²SCAN+rVV10 had the right sign in 3, and was off by 0.45 eV (55%) on average. One reference was measured in supercritical CO₂, and one is our slope through two measured rates. No barrier of a metal precursor, or on a nitride, was checked. As a rough test of energies, one molecule's ligand exchanges in r²SCAN+rVV10 released this share of a whole cycle's measured heat, which includes the film's condensation: 72% for Al₂O₃. These checks, and any counts of repeated searches, are from calculations in our DFT code, another code. On our DFT code's structures for 81 cases, VASP's barriers and energies differed from that code's by a mean 0.016 eV in r²SCAN+rVV10 (1.4% of their mean size), by 0.009 eV or less in HSE06-D3(BJ) and RPBE (under 1%), and by 0.031 eV in rev-vdW-DF2 (3%). In the 38 quickest of 64 cases that were repeated whole, r²SCAN+rVV10's values differed by a median 0.013 eV (1%). But three of those searches ended with another path or site, and had values up to fourfold, or 1.5 eV, apart. RPBE has no dispersion term, so can put a state that dispersion binds, as it does a large adsorbed molecule, far too high. The methods' agreement is therefore also counted without it."], "members": [{"member": "Ga", "r²SCAN+rVV10": -1.19, "HSE06-D3(BJ)": -1.08, "rev-vdW-DF2": -1.13, "RPBE": -1.11}, {"member": "In", "r²SCAN+rVV10": -1.16, "HSE06-D3(BJ)": -1.03, "rev-vdW-DF2": -1.13, "RPBE": -1.18}], "agreement": {"margin": 0.03, "all methods but RPBE": {"on_each_member's_sign": {"agree": 2, "disagree": 0}, "on_each_pair's_order": {"agree": 0, "disagree": 0, "too_close_to_tell": 1}}, "all methods": {"on_each_member's_sign": {"agree": 2, "disagree": 0}, "on_each_pair's_order": {"agree": 0, "disagree": 1}}, "HSE06-D3(BJ) against r²SCAN+rVV10": {"on_each_member's_sign": {"agree": 2, "disagree": 0}, "on_each_pair's_order": {"agree": 0, "disagree": 0, "too_close_to_tell": 1}, "mean_difference": 0.12, "mean_absolute_difference_as_percent_of_the_mean_size": 10.2, "mean_absolute_difference_in_changes_between_members_as_percent_of_their_mean_size": 66.7}, "rev-vdW-DF2 against r²SCAN+rVV10": {"on_each_member's_sign": {"agree": 2, "disagree": 0}, "on_each_pair's_order": {"agree": 0, "disagree": 0, "too_close_to_tell": 1}, "mean_difference": 0.045, "mean_absolute_difference_as_percent_of_the_mean_size": 3.8, "mean_absolute_difference_in_changes_between_members_as_percent_of_their_mean_size": 100.0}, "RPBE against r²SCAN+rVV10": {"on_each_member's_sign": {"agree": 2, "disagree": 0}, "on_each_pair's_order": {"agree": 0, "disagree": 0, "too_close_to_tell": 1}, "mean_difference": 0.03, "mean_absolute_difference_as_percent_of_the_mean_size": 4.3, "mean_absolute_difference_in_changes_between_members_as_percent_of_their_mean_size": 333.3}}}]}